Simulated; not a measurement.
{"formula": "CsMnBi", "space_group": "P4/nmm", "property": "effective masses", "method": {"name": "r²SCAN+rVV10 without spin–orbit coupling or phonons, as the bare bands' conductivity masses, averaged over each edge's carriers at 300 K", "program": "The DFT code and BoltzTraP2 26.3.1", "known_error": "We have no test on magnets, whose masses depend strongly on the functional."}, "notes": ["A carrier's mass is the harmonic mean over directions.", "The distance to the next band is the least at one k-point, among the states within 0.1 eV of the edge.", "Spin–orbit coupling on its heavy atoms can change the masses markedly.", "Spin–orbit coupling splits a degenerate valence top, and can make the holes' density-of-states mass lighter.", "The moments are held in their order, which a real crystal may have lost at 300 K. Another order, even of nearly the same energy, can halve or double a heavy mass.", "The remaining notes are on the crystal's structure and ground state.", "The ground state's two gaps alone don't show whether spin–orbit coupling has inverted the bands.", "Without spin–orbit coupling, the gap in r²SCAN+rVV10 of a compound of Pb, Bi or Po can be far wider than the real one, as it is in PbTe and Bi₂Te₃.", "With spin–orbit coupling a gap in r²SCAN+rVV10 is usually too narrow, unless the bands are inverted, so it needn't be nearer the real one than the gap without.", "r²SCAN+rVV10 can choose the wrong magnetic order, or give one to a crystal that really has none."], "values": {"electron_mass_mₑ": 0.44, "electron_masses_by_direction_mₑ": {"in the ab plane": 0.33, "along c": 1.3}, "electron_density_of_states_mass_mₑ": 0.53, "effective_density_of_conduction_states_at_300_K_per_cm3": 9.8e+18, "distance_to_the_next_conduction_band_of_its_spin_eV": 0.0, "hole_mass_mₑ": 0.74, "hole_masses_by_direction_mₑ": {"in the ab plane": 0.5, "along c": 38}, "hole_density_of_states_mass_mₑ": 2.2, "effective_density_of_valence_states_at_300_K_per_cm3": 7.9e+19, "distance_to_the_next_valence_band_of_its_spin_eV": 0.0}, "structure": {"origin_choice": 2, "cell": {"a": 4.841, "c": 9}, "sites": [["Cs", "2c", 0.25, 0.25, 0.3549], ["Mn", "2a", 0.75, 0.25, 0], ["Bi", "2c", 0.25, 0.25, 0.825]], "relaxed_in": "r²SCAN+rVV10", "starting_structure": "a calculated one from the Materials Project"}, "ground_state": {"method": "r²SCAN+rVV10", "program": "dft", "energy_above_hull_meV_per_atom": 0, "magnetic_order": "antiferromagnetic"}, "notes_on_the_results": {"notes": ["Two bands of one spin meet at the valence top, to within 5 meV.", "The magnetic cell is twice as large as the crystal's primitive cell. That folds the bands, so the next band can be the same one, brought from another wavevector."]}, "run_times": {"this_property": ["r²SCAN+rVV10 single point with band energies, 6 runs (12 atoms, 128 k-points, spin-polarised): from 15 s (bands at 26 k-points) to 63 s (bands at 320 k-points) on 16 vCPUs (AMD EPYC), summing to 3.5 min.", "BoltzTraP2, band interpolation and Boltzmann transport (12 atoms, 16 bands, 409 irreducible k-points): 12 s on 4 vCPUs (AMD EPYC).", "Together these used 57 vCPU-minutes."]}}